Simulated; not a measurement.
{"formula": "EuCo2Ga8", "space_group": "Pbam", "property": "Mössbauer parameters", "of": {"nucleus": "151Eu"}, "method": {"name": "r²SCAN", "program": "dft", "known_error": "In our tests its isomer shifts missed 26 measured ones by 1.3 mm/s on average, of a range of 14."}, "notes": ["The parameters are for atoms at rest. Velocities are for the γ ray of 21.54 keV. The coupling is eQVzz, for the ground level's tabulated quadrupole moment Q of +903 mb (Stone, IAEA, INDC(NDS)-0833, 2021).", "The isomer shift is against EuF₃, from the density at the nucleus by a straight line that is fitted to the measured shifts of 26 sites. It spreads the shifts of Eu(II) about half as widely again as they are measured. For Eu(III) it has held only in oxides and a fluoride. Beside Cl and Br, r²SCAN left that ion partly divalent, and its shift 4 mm/s too low. We haven't compared this nucleus's calculated couplings with measured ones.", "Spin–orbit coupling is left out, which can move the gradients at and beside Eu. In our tests it moved some heavy elements' by next to nothing, and Bi's in Bi₂Se₃ by over half.", "The gradients are those of the magnetic state, whose order, uneven filling of the orbitals or slight distortion can give a site a gradient or an asymmetry that the structure's symmetry forbids.", "In a metal, Eu that is really trivalent or of intermediate valence can come out too nearly divalent, with a shift that is several mm/s too low.", "The remaining notes are on the crystal's structure and ground state.", "r²SCAN puts Eu's filled 4f levels too high, which narrows the gap of a compound of divalent Eu or closes it, and its volume can be 5% too small.", "r²SCAN can choose the wrong magnetic order in a metal."], "structure": {"cell": {"a": 12.292, "b": 14.257, "c": 3.994}, "sites": [["Eu", "4g", 0.1564, 0.1806, 0], ["Co", "4g", 0.0341, 0.5933, 0], ["Co", "4g", 0.1522, 0.9025, 0], ["Ga", "2a", 0, 0, 0], ["Ga", "2d", 0, 0.5, 0.5], ["Ga", "4g", 0.0988, 0.7451, 0], ["Ga", "4g", 0.161, 0.455, 0], ["Ga", "4h", 0.0247, 0.8668, 0.5], ["Ga", "4h", 0.0492, 0.3189, 0.5], ["Ga", "4h", 0.1636, 0.6198, 0.5], ["Ga", "4h", 0.1703, 0.0087, 0.5], ["Ga", "4h", 0.2388, 0.8251, 0.5]], "relaxed_in": "r²SCAN", "starting_structure": "a calculated one from the Materials Project"}, "values": {"sites": {"Eu": {"isomer_shift_mm_per_s": -9.2, "quadrupole_coupling_mm_per_s": -9.48, "Vzz_1e21_V_per_m2": -7.54, "asymmetry": 0.49, "Vzz_axis": "along c"}}}, "ground_state": {"method": "r²SCAN", "program": "dft", "energy_above_hull_meV_per_atom": 0, "magnetic_order": "antiferromagnetic"}, "notes_on_the_results": {"notes": ["No hyperfine field is given, since in our tests at Eu and Gd its contact part was 3 to 8 times the whole measured field."]}, "run_times": {"this_property": ["r²SCAN single point with electric field gradients, 2 runs (44 atoms, spin-polarised): 16 min (162 k-points) and 18 min (108 k-points) on 16 vCPUs (Intel Xeon)."]}}